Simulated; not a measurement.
{"formula": "Fr3Os2O8", "space_group": "R-3m", "property": "electric field gradients and quadrupole couplings", "method": {"name": "r²SCAN", "program": "dft", "known_error": "These runs use the DFT code's usual PAW data, as the ground state did."}, "notes": ["The gradients are for atoms at rest. Vzz is the tensor's principal value of largest size. A coupling is the size of eQVzz/h, for the isotope's tabulated quadrupole moment Q (Stone, IAEA, INDC(NDS)-0833, 2021). A site's number counts its element's sites in the structure's order.", "Spin–orbit coupling is left out, which can move the gradients at and beside Os. In our tests it moved some heavy elements' by next to nothing, and Bi's in Bi₂Se₃ by over half.", "We haven't compared a gradient at Fr1, Fr2 and Os with measurement, so the known error doesn't cover it.", "The gradients are those of the magnetic state, whose order, uneven filling of the orbitals or slight distortion can give a site a gradient or an asymmetry that the structure's symmetry forbids. Where it makes a site's atoms differ, the largest is given. An NQR line leaves out the hyperfine field of that order, which would split it.", "The gradient at Os depends on how its open d shell is filled, which spin–orbit coupling, left out here, can change. In our tests on four salts of Fe with nearly degenerate d orbitals, the splittings were mostly 1.6 to 3 times too large.", "The remaining notes are on the crystal's structure and ground state.", "Nearly all the compounds of Fr from which the hull is built are copies of like elements' compounds, so a missing competing phase is likelier than usual.", "Without a U, r²SCAN can turn an insulating oxide or halide with moments into a metal.", "The magnetic orders were compared without spin–orbit coupling, which is strong on Os, and can change which is lowest.", "r²SCAN can give a metal moments that are too large, or that the real one lacks, and can choose the wrong order."], "caution": "The crystal's structure or ground state is in some doubt; see the notes after the results.", "values": {"sites": {"Fr1": {"Vzz_1e21_V_per_m2": -21.8, "asymmetry": 0.03}, "Fr2": {"Vzz_1e21_V_per_m2": -5.77, "asymmetry": 0.47}, "Os": {"Vzz_1e21_V_per_m2": 10.5, "asymmetry": 0.07, "Vzz_axis": "at 53° to its shortest bond (to O)", "isotope": "189Os", "quadrupole_coupling_size_MHz": 218, "highest_NQR_line_MHz": 109}, "O1": {"Vzz_1e21_V_per_m2": 6.84, "asymmetry": 0.5, "isotope": "17O", "quadrupole_coupling_size_MHz": 4.24, "highest_NQR_line_MHz": 1.22}, "O2": {"Vzz_1e21_V_per_m2": 7.5, "asymmetry": 0.43, "isotope": "17O", "quadrupole_coupling_size_MHz": 4.64, "highest_NQR_line_MHz": 1.35}}}, "structure": {"cell": {"a": 6.545, "c": 23.819}, "sites": [["Fr", "3a", 0, 0, 0], ["Fr", "6c", 0, 0, 0.2025], ["Os", "6c", 0, 0, 0.4074], ["O", "6c", 0, 0, 0.3335], ["O", "18h", 0.1467, 0.8533, 0.5672]], "relaxed_in": "r²SCAN", "starting_structure": "a guess, made by putting other elements into another crystal's structure, with its cell estimated from like compounds, by learned potentials and a fit to DFT's volumes"}, "ground_state": {"method": "r²SCAN", "program": "dft", "energy_above_hull_meV_per_atom": 0, "magnetic_order": "ferromagnetic", "kind_of_order_is_decided_in_this_method": false}, "notes_on_the_results": {"notes": ["By Löwdin's projections in the DFT code, Os's d orbitals hold 5.64 electrons, and dxy + dx²−y² − (dxz + dyz)/2 − dz² is +0.18, with z along the axis of Vzz. These counts move charge from anions to cations, so they compare only between sites with like neighbours, and to about 0.03 electron. A positive imbalance makes Vzz more positive, but uneven p orbitals, which aren't counted, often outweigh it.", "At Fr1, Fr2, O1 and O2, a coarser mesh of k-points may change the gradient by up to a quarter, or by 0.04 × 10²¹ V/m² where it is small.", "The remaining notes are on the crystal's structure and ground state.", "The magnetic order is undecided, since the lowest states are too close to rank with confidence.", "A distortion to a lower symmetry strains the crystal by up to 0.2% and shifts atoms by up to 0.09 Å, which is averaged out in the structure that is given."]}, "run_times": {"this_property": ["r²SCAN single point with electric field gradients (13 atoms, 700 k-points, spin-polarised): 56 s on 16 vCPUs (Intel Xeon).", "r²SCAN single point with electric field gradients on a coarser k-mesh as a check (13 atoms, 320 k-points, spin-polarised): 31 s on 16 vCPUs (Intel Xeon).", "r²SCAN single point (13 atoms, 320 k-points, spin-polarised): 2.5 min on 16 vCPUs (Intel Xeon).", "Together these used 63 vCPU-minutes."]}}